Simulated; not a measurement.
{"material": "Cr(110) on AlPO₄(10−12) (berlinite structure)", "family": "metal films on oxides and halides", "design": {"metal": "Cr(110)", "substrate": "AlPO4(10-12)"}, "interface": "Cr(110) on AlPO₄(10−12) (berlinite structure)", "metal_structure": "bcc", "model": "A clean film on a clean face, at 0 K. It is strained to a common cell with at least six of its atoms to a layer, and never to a smaller one or a multiple of that, even where the two lattices match, so it usually meets the face at many different sites. The work of adhesion is the work to part them, or twice the metal's surface energy if that is less. The contact angle follows from it by the Young–Dupré equation.", "method": "r²SCAN+rVV10 with PAW, in our DFT code. The learned potential PET-MAD searched for the face's reconstruction and the film's placing, and DFT relaxed the lowest that it found, with the ceramic's lower half held and the film's outer layers rigid. There is no dipole correction. The search had left different reconstructions on the slab's top and its underside, and the film was laid on each. The first is the top's, and the second is the underside's, copied to the top. The work is counted from the more stable interface, which is the second, to the lower of the two bare slabs and of the two free films. The structures, the distances and the work before the sides relax are that interface's. The ceramic's surface energy is that of a slab with the lower of those two reconstructions on both sides, by r²SCAN+rVV10 in our DFT code, with its own PAW datasets and a smooth cutoff centred on 540 eV. The metal's surface energy is for the film's own strain, by r²SCAN+rVV10 in our DFT code, with its own PAW datasets and a smooth cutoff centred on 480 eV. The crystal was strained in the plane as the film is, and its planes' spacing was relaxed. A slab of eight such planes, with one cell in the plane and so no room to reconstruct, was relaxed, and counted from that crystal. With no strain that method gives 3.13 J/m², against 3.13 at 450 eV in our DFT code. Each material's crystal and the ceramic's surface energy were calculated once beforehand, and aren't among this design's timed runs. The crystals are from our DFT code.", "check_against_measurements": {"summary": "The work of adhesion was compared with published wetting, mostly read at second hand (Harding 1970, Ogino 1973, Li 1992, Gladkikh 2015, and others). Nearly all is of liquid drops, whose works were divided by 0.78, the median ratio of the liquids' measured tensions to the calculated surface energies. On 46 pairs, changes were 0.73 J/m² off, against 0.84 for predicting none, but changes of substrate alone were no better than predicting none, and Fe, Co and Ni on silica came out about 1 J/m² too low. So the least change is supported only for a change of metal. A single contact angle, fitted to all pairs, does better, at 0.60. Pairs that reacted in the laboratory were left out, though some are allowed here, such as Ti on MgO. The angle was not scored, and the height and the barrier are unchecked. Three pairs that were found later, on Y₂O₃ and BaTiO₃, were missed by 0.4 to 0.6 J/m², and leave those figures nearly as they are. Only 16 of the listed crystals were compared, so the rest are unchecked, as are films of Sb, Bi and compounds.", "properties": {"work of adhesion": {"bar": "missed, with an error in a change of 0.73 J/m² where at most 0.45 was allowed, and 73% of signs right where 80% were needed", "least_change_taken_as_resolved": "0.8 J/m²"}}, "failed": {"a work of adhesion's change between two substrates": "an error in a change of 0.68 J/m², against a bar of 0.45 and 0.60 for predicting no change"}}, "warnings": ["This method makes chromium far too magnetic, with 2.4 to 2.8 μB inside test films and a lattice constant of 2.945 Å in our DFT code, and 2.7 μB and 2.950 Å for the crystal in VASP, against a measured 0.62 μB and 2.884 Å (as quoted by Harris-Lee et al. 2021, arXiv:2103.02532). Held nonmagnetic, in cells of other strains, its surface energy was a quarter higher, and its work to part about 0.1 J/m² higher on three oxides and 1.0 higher on one nitride. So its values needn't be real chromium's.", "The pair was screened for reactions by a potential with no spin, which can miss this metal's."], "caution": "Some of these results are doubtful; see the notes after them.", "work_of_adhesion_J_per_m2": 1.51, "work_to_part_J_per_m2": 1.51, "work_to_part_before_sides_relax_J_per_m2": 3.35, "work_to_part_by_PET_MAD_J_per_m2": 1.3, "given_back_as_sides_relax_J_per_m2": {"film": 0.1, "ceramic": 1.74}, "contact_angle_degrees": 124, "metal_surface_energy_J_per_m2": 3.46, "ceramic_surface_energy_mean_of_both_faces_J_per_m2": 1.08, "first_layer_above_highest_ceramic_atom_angstrom": 1.27, "first_layer_to_nearest_ceramic_atom": {"Cr–O": {"least_angstrom": 2.01, "mean_angstrom": 2.41, "film_atoms": 12, "film_atoms_near_the_least": 9, "near_means_within_angstrom": 0.35}, "Cr–Al": {"least_angstrom": 2.57, "mean_angstrom": 3.2, "film_atoms": 12, "film_atoms_near_the_least": 3, "near_means_within_angstrom": 0.35}, "Cr–P": {"least_angstrom": 3.1, "mean_angstrom": 3.43, "film_atoms": 12, "film_atoms_near_the_least": 8, "near_means_within_angstrom": 0.35}}, "in_the_top_angstrom_of_a_cell_of_the_bare_face": "5 O, for the reconstruction under the film", "area_angstrom2": 67.5, "film_principal_strains": [-0.041, -0.0438], "angle_as_laid_between_film_shortest_in_plane_bond_and_face_shortest_repeat_degrees": 0.0, "k_mesh": [5, 2, 1], "electron_barrier_with_HSE06_edges_eV": 2.81, "ceramic_HSE06_gap_on_its_mesh_eV": 7.84, "barrier_range_over_the_middle_atoms_eV": 0.9, "barrier_definition": "The bulk's HSE06 conduction edge, lined up on the electrostatic potential at the slab's middle atoms, less the slab's r²SCAN+rVV10 Fermi level. The range is the span of those atoms' line-ups. That span is between single sites of a thin, relaxed slab, and isn't the mean's error. In 173 test designs the innermost atoms alone moved the mean by at most about 0.25 eV.", "crystals": ["AlPO₄ is indexed in P3221, with a = 4.892 Å, c = 10.889 Å, as DFT relaxed it. It started from the Crystallography Open Database's entry 9006404, which PET-MAD relaxed first."], "structure_relaxed_by_PET_MAD": {"cell_angstrom": [[-1.635, 4.611, 0.0], [-13.004, -4.611, 0.0], [0.0, 0.0, 27.571]], "elements": ["O", "O", "Al", "P", "O", "O", "O", "O", "Al", "P", "O", "O", "O", "O", "P", "Al", "O", "O", "O", "O", "Al", "P", "O", "O", "O", "O", "Al", "P", "O", "O", "O", "O", "P", "Al", "O", "O", "O", "O", "Al", "P", "O", "O", "O", "O", "Al", "P", "O", "O", "O", "O", "P", "Al", "O", "O", "Cr", "Cr", "Cr", "Cr", "Cr", "Cr", "Cr", "Cr", "Cr", "Cr", "Cr", "Cr", "Cr", "Cr", "Cr", "Cr", "Cr", "Cr", "Cr", "Cr", "Cr", "Cr", "Cr", "Cr", "Cr", "Cr", "Cr", "Cr", "Cr", "Cr", "Cr", "Cr", "Cr", "Cr", "Cr", "Cr", "Cr", "Cr", "Cr", "Cr", "Cr", "Cr", "Cr", "Cr", "Cr", "Cr", "Cr", "Cr"], "positions_angstrom": [[-1.717, 0.103, 5.5], [-8.666, -0.375, 5.698], [-10.153, 0.272, 6.578], [-2.865, 0.334, 6.524], [-6.642, 1.108, 6.206], [-12.234, -3.357, 6.301], [-3.799, -0.872, 6.6], [-11.198, -1.119, 6.672], [-0.454, 0.154, 6.848], [-7.737, 0.216, 6.794], [-3.781, 1.554, 6.367], [-9.745, -3.112, 6.532], [-1.946, 0.547, 7.758], [-8.841, 1.001, 7.563], [-11.101, -2.605, 7.008], [-5.375, 2.04, 6.966], [-7.082, -0.817, 7.722], [-1.296, 3.596, 7.93], [-11.295, -2.778, 8.524], [-5.792, 1.951, 8.684], [-7.218, -1.161, 9.461], [-1.533, 3.453, 9.464], [-3.398, -0.469, 9.555], [-10.554, -0.31, 9.564], [-2.412, 2.233, 9.752], [-8.168, -2.576, 9.836], [-11.553, -1.703, 9.888], [-5.867, 2.903, 9.888], [-0.629, 0.097, 9.94], [-8.138, 0.16, 10.185], [-13.202, -1.288, 10.166], [-5.661, -1.313, 10.232], [-9.596, 0.602, 10.361], [-2.25, 0.596, 10.22], [-5.209, 2.202, 11.077], [-11.045, -2.382, 11.416], [-9.956, 0.447, 11.862], [-2.61, 0.509, 12.009], [-5.574, 1.955, 12.727], [-11.132, -2.937, 12.815], [-1.808, 2.728, 12.818], [-7.312, -1.912, 12.597], [-11.334, -4.44, 12.725], [-6.513, 0.485, 12.694], [-8.177, -3.3, 13.41], [-2.59, 1.477, 13.175], [-12.265, -2.329, 13.662], [-4.954, -1.364, 13.329], [-9.834, -2.589, 13.595], [-4.042, 1.88, 13.6], [-6.417, -0.909, 13.268], [-13.554, -1.078, 13.815], [-2.025, 0.819, 14.481], [-6.909, -0.804, 14.753], [-8.295, 0.104, 15.918], [-6.461, 2.257, 16.125], [-11.417, 2.202, 15.863], [-14.702, -2.334, 16.003], [-13.112, -0.041, 16.123], [-17.916, -0.041, 16.02], [-8.981, 2.213, 15.96], [-5.695, -0.023, 16.123], [-10.616, 0.008, 16.016], [-15.395, -0.117, 15.964], [-12.234, -2.352, 15.919], [-17.234, -2.284, 15.976], [-9.819, 1.149, 17.964], [-8.193, 3.454, 17.981], [-11.394, -1.206, 17.941], [-16.293, -1.175, 17.957], [-14.699, 1.132, 17.966], [-17.901, -3.479, 18.011], [-7.381, 1.137, 17.989], [-18.722, -1.184, 18.017], [-8.978, -1.169, 17.926], [-13.844, -1.196, 17.987], [-12.24, 1.159, 17.969], [-15.489, -3.484, 17.926], [-8.174, -0.027, 19.988], [-6.551, 2.278, 19.988], [-11.431, 2.278, 19.988], [-14.676, -2.333, 19.988], [-13.053, -0.027, 19.988], [-17.933, -0.027, 19.988], [-8.991, 2.278, 19.989], [-5.734, -0.027, 19.989], [-10.613, -0.027, 19.989], [-15.493, -0.027, 19.989], [-12.236, -2.333, 19.989], [-17.115, -2.333, 19.989], [-9.802, 1.125, 22.071], [-8.18, 3.43, 22.071], [-11.425, -1.18, 22.071], [-16.304, -1.18, 22.071], [-14.682, 1.125, 22.071], [-17.926, -3.485, 22.071], [-7.362, 1.125, 22.071], [-18.744, -1.18, 22.071], [-8.985, -1.18, 22.071], [-13.864, -1.18, 22.071], [-12.242, 1.125, 22.071], [-15.487, -3.485, 22.071]]}, "structure_relaxed_by_DFT": {"cell_angstrom": [[-1.635, 4.611, 0.0], [-13.004, -4.611, 0.0], [0.0, 0.0, 27.571]], "elements": ["O", "O", "Al", "P", "O", "O", "O", "O", "Al", "P", "O", "O", "O", "O", "P", "Al", "O", "O", "O", "O", "Al", "P", "O", "O", "O", "O", "Al", "P", "O", "O", "O", "O", "P", "Al", "O", "O", "O", "O", "Al", "P", "O", "O", "O", "O", "Al", "P", "O", "O", "O", "O", "P", "Al", "O", "O", "Cr", "Cr", "Cr", "Cr", "Cr", "Cr", "Cr", "Cr", "Cr", "Cr", "Cr", "Cr", "Cr", "Cr", "Cr", "Cr", "Cr", "Cr", "Cr", "Cr", "Cr", "Cr", "Cr", "Cr", "Cr", "Cr", "Cr", "Cr", "Cr", "Cr", "Cr", "Cr", "Cr", "Cr", "Cr", "Cr", "Cr", "Cr", "Cr", "Cr", "Cr", "Cr", "Cr", "Cr", "Cr", "Cr", "Cr", "Cr"], "positions_angstrom": [[-1.717, 0.103, 5.5], [-8.666, -0.375, 5.698], [-10.153, 0.272, 6.578], [-2.865, 0.334, 6.524], [-6.642, 1.108, 6.206], [-12.234, -3.357, 6.301], [-3.799, -0.872, 6.6], [-11.198, -1.119, 6.672], [-0.454, 0.154, 6.848], [-7.737, 0.216, 6.794], [-3.781, 1.554, 6.367], [-9.745, -3.112, 6.532], [-1.946, 0.547, 7.758], [-8.841, 1.001, 7.563], [-11.101, -2.605, 7.008], [-5.375, 2.04, 6.966], [-7.082, -0.817, 7.722], [-1.296, 3.596, 7.93], [-11.295, -2.778, 8.524], [-5.792, 1.951, 8.684], [-7.218, -1.161, 9.461], [-1.533, 3.453, 9.464], [-3.398, -0.469, 9.555], [-10.554, -0.31, 9.564], [-2.412, 2.233, 9.752], [-8.168, -2.576, 9.836], [-11.553, -1.703, 9.888], [-5.867, 2.903, 9.888], [-0.629, 0.097, 9.94], [-8.136, 0.168, 10.156], [-13.199, -1.288, 10.148], [-5.661, -1.307, 10.21], [-9.594, 0.6, 10.364], [-2.253, 0.596, 10.244], [-5.211, 2.193, 11.063], [-11.022, -2.382, 11.385], [-9.948, 0.425, 11.849], [-2.615, 0.511, 11.998], [-5.582, 1.91, 12.72], [-11.117, -2.942, 12.784], [-1.792, 2.732, 12.799], [-7.32, -1.967, 12.602], [-11.331, -4.439, 12.655], [-6.506, 0.435, 12.619], [-8.17, -3.382, 13.443], [-2.583, 1.489, 13.162], [-12.256, -2.328, 13.618], [-4.948, -1.395, 13.279], [-9.822, -2.6, 13.565], [-4.04, 1.891, 13.572], [-6.412, -0.949, 13.226], [-13.534, -1.048, 13.793], [-2.033, 0.804, 14.446], [-6.868, -0.792, 14.71], [-8.259, 0.08, 15.89], [-6.51, 2.283, 16.067], [-11.435, 2.285, 15.783], [-14.703, -2.351, 16.028], [-13.064, -0.046, 16.109], [-17.939, 0.006, 16.04], [-8.975, 2.319, 16.019], [-5.716, -0.01, 16.155], [-10.627, 0.003, 15.96], [-15.42, -0.067, 15.908], [-12.243, -2.333, 15.863], [-17.184, -2.308, 15.881], [-9.82, 1.149, 18.086], [-8.205, 3.471, 18.147], [-11.412, -1.183, 18.093], [-16.295, -1.172, 18.094], [-14.679, 1.138, 18.107], [-17.917, -3.454, 18.143], [-7.387, 1.159, 18.123], [-18.73, -1.165, 18.137], [-8.998, -1.155, 18.076], [-13.859, -1.177, 18.111], [-12.238, 1.155, 18.097], [-15.48, -3.481, 18.113], [-8.175, -0.01, 20.233], [-6.553, 2.296, 20.233], [-11.432, 2.296, 20.233], [-14.677, -2.315, 20.233], [-13.055, -0.01, 20.233], [-17.934, -0.01, 20.233], [-8.992, 2.296, 20.233], [-5.735, -0.01, 20.233], [-10.615, -0.01, 20.233], [-15.494, -0.01, 20.233], [-12.237, -2.315, 20.233], [-17.117, -2.315, 20.233], [-9.804, 1.143, 22.316], [-8.181, 3.448, 22.316], [-11.426, -1.162, 22.316], [-16.305, -1.162, 22.316], [-14.683, 1.143, 22.316], [-17.928, -3.467, 22.316], [-7.364, 1.143, 22.316], [-18.745, -1.162, 22.316], [-8.986, -1.162, 22.316], [-13.866, -1.162, 22.316], [-12.243, 1.143, 22.316], [-15.488, -3.467, 22.316]]}, "notes_on_the_results": {"warnings": ["The ceramic's top, from which the height is taken, is at its highest O, and 0.41 Å above the bare face's. Of the atoms in its outer 1 Å, 3 of 6 O have risen by 0.35 to 0.50 Å, 2 of 2 Al have risen by 0.50 to 0.56 Å and 1 of 6 O has sunk by 0.79 Å. The rest have kept their heights within 0.1 Å.", "The face's reconstructions come from short searches, so the film or the bare face may prefer yet another.", "To fit the cell, the film's area is reduced by over 5%. The metal's surface energy is that strained film's. The comparison with measurements used unstrained ones, so it doesn't test this one.", "The work to part, the contact angle and any cap on the work of adhesion are the strained film's too. A thick film or a drop would shed the strain, and its values would need a less strained cell."]}, "run_times": ["search of a film's placings with PET-MAD (102 atoms): 198 s on 16 vCPUs (AMD EPYC).", "r²SCAN+rVV10 relaxation of a slab in our DFT code (102 atoms): 717 s on 60 vCPUs (AMD EPYC).", "r²SCAN+rVV10 relaxation of a slab in our DFT code, 6 runs (48 to 54 atoms): 114 to 1,592 s each on 16 vCPUs (AMD EPYC, Intel Xeon).", "r²SCAN+rVV10 single point of a bare slab in our DFT code, 2 runs (54 atoms): 23 to 29 s each on 16 vCPUs (Intel Xeon).", "r²SCAN+rVV10 single point of a bare film, with spin, in our DFT code, 2 runs (48 atoms): 73 to 144 s each on 16 vCPUs (AMD EPYC, Intel Xeon).", "r²SCAN+rVV10 single point of a joined cell, with spin, in our DFT code, 2 runs (102 atoms): 175 to 235 s each on 16 vCPUs (Intel Xeon).", "r²SCAN+rVV10 single point of a crystal in our DFT code (18 atoms): 4 s on 16 vCPUs (AMD EPYC).", "HSE06 single point of a crystal in our DFT code (18 atoms): 16 s on 16 vCPUs (Intel Xeon).", "search of a film's placings with PET-MAD (102 atoms): 103 s on 16 vCPUs (Intel Xeon).", "r²SCAN+rVV10 relaxation of a joined cell, with spin, in our DFT code (102 atoms): 2,909 s on 16 vCPUs (Intel Xeon).", "r²SCAN+rVV10 relaxation of a bare slab in our DFT code, 3 runs (54 atoms): 35 to 632 s each on 16 vCPUs (AMD EPYC, Intel Xeon).", "r²SCAN+rVV10 relaxation of a bare film, with spin, in our DFT code, 2 runs (48 atoms): 742 to 1,489 s each on 16 vCPUs (Intel Xeon).", "r²SCAN+rVV10 relaxation of a metal's crystal and slab in our DFT code, 2 runs (16 atoms): 45 to 54 s each on 16 vCPUs (AMD EPYC)."]}